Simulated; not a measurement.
{"formula": "CsFe(HPO4)F2", "space_group": "C222_1", "property": "relaxed structure and formation energy", "method": {"name": "r²SCAN+U (U = 2.5 eV on Fe)", "program": "dft", "known_error": "On oxides and halides with a U in our tests, it missed measured formation enthalpies by 0.03 eV per atom and volumes by 1% on average. Its competing phases and elements may have used one too. Put on one zero, their energies agreed within 0.13 meV per atom in nine of ten, but about one magnetic run in fifty ended in another state."}, "notes": ["A learned potential took the relaxation's first steps, and DFT finished it. No distortion of lower symmetry was looked for, except any that an order of spins or orbitals brings, so the crystal may be unstable against one.", "The hull is built from a list of measured and predicted phases of these elements, in the same method. Most of those were relaxed by a learned potential and then loosely by DFT, which in a few left the potential's cell as it was.", "The energies of the metals with a U, and of O₂, F₂ and Cl₂, each have a shift that is fitted to measured formation enthalpies.", "In our tests on fluorides of Cr and Co, the method favoured the metal's higher valence by about 0.2 eV per metal atom, which bears on the energy above the hull.", "A label such as Cs1 counts that element's sites, in the structure's order.", "Our list of phases has no other structure of this formula, so none was compared.", "Its gap is called direct or indirect in the zone of the magnetic cell, which is twice as large as the crystal's primitive cell and folds its bands.", "In our tests on oxides, the gap in r²SCAN with a U missed measured ones by 0.5 eV on average, and was about as often too wide as too narrow.", "r²SCAN+U can choose the wrong magnetic order, or give one to a crystal that really has none."], "structure": {"cell": {"a": 9.799, "b": 11.77, "c": 9.921}, "sites": [["Cs", "4a", 0.2307, 0, 0], ["Cs", "4b", 0, 0.2643, 0.25], ["Fe", "8c", 0.127, 0.3645, 0.8837], ["H", "8c", 0.1236, 0.0286, 0.6296], ["P", "8c", 0.1388, 0.2107, 0.6106], ["O", "8c", 0.044, 0.2976, 0.5456], ["O", "8c", 0.0662, 0.0923, 0.5948], ["O", "8c", 0.1646, 0.2353, 0.7597], ["O", "8c", 0.2255, 0.291, 0.0342], ["F", "4a", 0.5939, 0, 0], ["F", "4b", 0, 0.5592, 0.25], ["F", "8c", 0.2171, 0.0603, 0.3047]], "relaxed_in": "r²SCAN+U (U = 2.5 eV on Fe)", "before_relaxation": {"source": "a calculated one from the Materials Cloud three-dimensional crystals database, as copied in the data set Massive Atomic Diversity", "space_group": "C222_1", "cell": {"a": 9.793, "b": 11.749, "c": 9.929}, "sites": [["Cs", "4a", 0.226, 0, 0], ["Cs", "4b", 0, 0.2763, 0.25], ["Fe", "8c", 0.1273, 0.3628, 0.8845], ["H", "8c", 0.1287, 0.0244, 0.6338], ["P", "8c", 0.1393, 0.2094, 0.6113], ["O", "8c", 0.044, 0.297, 0.5449], ["O", "8c", 0.0687, 0.0898, 0.5969], ["O", "8c", 0.1653, 0.2355, 0.7616], ["O", "8c", 0.2229, 0.2901, 0.0353], ["F", "4a", 0.5935, 0, 0], ["F", "4b", 0, 0.5585, 0.25], ["F", "8c", 0.214, 0.061, 0.3048]]}}, "values": {"formation_energy_eV_per_atom": -2.365, "energy_above_hull_meV_per_atom": 0, "band_gap_eV": 3.15, "gap_is_direct": true, "least_direct_gap_eV": 3.15, "density_g_per_cm3": 3.75, "volume_Å3_per_atom": 14.3, "magnetic_order": "antiferromagnetic", "kind_of_order_is_decided_in_this_method": true, "net_moment_μB_per_formula_unit": 0.0, "dimensions_of_bonding": 3, "is_polar": false, "nearest_neighbours_Å": {"H–O": 1.0, "P–O": 1.53, "H–F": 1.54, "Fe–F": 1.93, "Cs–O": 2.99, "Cs–F": 3.11}, "neighbours": {"Cs1": "5 F (2 at 3.11, 1 at 3.56 and 2 at 3.69 Å) and 8 O at 3.25 to 3.71 Å [2 more O at 4.17 Å]", "Cs2": "6 O (2 at 2.99, 2 at 3.09 and 2 at 3.29 Å) and 3 F (2 at 3.25 and 1 at 3.47 Å) [2 more F at 3.83 Å]", "Fe": "3 F (1 at 1.93, 1 at 1.99 and 1 at 2.03 Å) and 3 O (2 at 1.98 and 1 at 1.99 Å) [FeF₃O₃ octahedron, angles 84 to 97°]", "H": "1 O at 1.00 Å, facing 1 F at 1.54 Å (O–H···F 174°)", "P": "4 O (3 at 1.53 and 1 at 1.57 Å)", "O1 and O4": "1 P at 1.53 Å, 1 Fe at 1.98 Å (P–O–Fe 129 to 143°) and 2 Cs at 2.99 to 3.44 Å", "O2": "1 H at 1.00 Å, 1 P at 1.57 Å and 1 Cs at 3.25 Å", "O3": "1 P at 1.53 Å, 1 Fe at 1.99 Å (P–O–Fe 135°) and 2 Cs at 3.29 and 3.71 Å", "F1": "2 Fe at 1.99 Å (161° apart) and 1 Cs at 3.56 Å", "F2": "2 Fe at 2.03 Å (127° apart) and 3 Cs (1 at 3.47 and 2 at 3.69 Å)", "F3": "1 H at 1.54 Å (bonded to another atom), 1 Fe at 1.93 Å and 2 Cs at 3.11 and 3.25 Å"}, "shortest_distances_of_other_pairs_Å": {"Fe–Fe": 3.64, "Cs–P": 3.8}, "lowest_mixture_of_other_formulas": [{"formula": "CsFeP2O7", "space_group": "P2_1/c", "share_of_atoms": 0.367, "formation_energy_eV_per_atom": -2.403, "structure_is_from": "the Materials Project"}, {"formula": "CsFeF4", "space_group": "P4/nmm", "share_of_atoms": 0.3, "formation_energy_eV_per_atom": -2.847, "structure_is_from": "the Materials Project"}, {"formula": "FePO4·2H2O", "space_group": "Pbca", "share_of_atoms": 0.2, "formation_energy_eV_per_atom": -1.667, "structure_is_from": "the Materials Project"}, {"formula": "CsH2PO4", "space_group": "P2_1", "share_of_atoms": 0.133, "formation_energy_eV_per_atom": -2.037, "structure_is_from": "the Materials Project"}], "energy_above_that_mixture_meV_per_atom": -24}, "notes_on_the_results": {"notes": ["Through its 3 O and 3 F, Fe shares corners with 2 Fe (Fe–F–Fe 127 to 161°) and 3 P. Through its 4 O, P shares corners with 3 Fe. That count leaves out Cs.", "The formation energy is relative to bcc Cs, Fe's fitted energy, H₂ molecules, black P (measured enthalpies usually start from red P or else from white P, which lies higher), O₂'s fitted energy and F₂'s fitted energy.", "Occupations of the d shells' natural orbitals, out of 1 for each spin, with U = 2.5 eV on Fe: Fe, majority 1.00, 0.99 × 4 and minority 0.22, 0.20, 0.08 × 3."]}, "run_times": {"relaxation_and_ground_state": ["The learned potential PET-OMat, first guess at the structure, which DFT may not use (40 atoms): 9 s on 4 vCPUs (Intel Xeon).", "r²SCAN+U single point, 12 runs (spin-polarised): from 14 s (40 atoms, 16 k-points, light settings) to 66 s (80 atoms, 36 k-points) on 16 vCPUs (AMD EPYC), summing to 5.7 min.", "r²SCAN+U single point, 2 runs (40 atoms, 16 k-points): 30 s (light settings) and 52 s (spin-polarised) on 4 vCPUs (AMD EPYC).", "r²SCAN+U relaxation, 2 runs (spin-polarised): 60 s (80 atoms, 8 k-points, 7 steps) and 62 s (40 atoms, 16 k-points, 8 steps) on 16 vCPUs (AMD EPYC).", "r²SCAN+U single point with band energies, 2 runs (80 atoms, 36 k-points, spin-polarised): 3.3 min (bands at 33 k-points) and 5.4 min (bands at 48 k-points) on 16 vCPUs (AMD EPYC).", "Together these used 4.5 vCPU-hours."]}}